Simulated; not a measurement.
{"formula": "Ag2Au4Zn5", "space_group": "P2/m", "property": "plasma frequency and Fermi velocity", "method": {"name": "r²SCAN", "program": "The DFT code and BoltzTraP2 26.3.1", "known_error": "In our tests on 28 metals, its plasma frequencies missed the measured ones by 13% in the median and were mostly too high, most of all in the magnets Fe and FeSn, at 1.7 and 2.6 times the measured."}, "notes": ["BoltzTraP2 interpolated the bands from 2263 irreducible k-points. The sums over the Fermi surface are at 300 K, without spin–orbit coupling. The plasma frequency is Drude's, unscreened. All electrons are taken to have one mean free path λ, which isn't calculated. Correlations that make electrons heavier are left out."], "values": {"plasma_frequency_eV": 6.16, "rms_fermi_velocity_1e5_m_per_s": 10.0, "resistivity_times_mean_free_path_1e-16_ohm_m2": 14.0, "lowest_plasma_frequency_eV": 5.29, "highest_plasma_frequency_eV": 6.61, "resistivity_times_mean_free_path_along_best_axis_1e-16_ohm_m2": 11.5, "resistivity_times_mean_free_path_along_worst_axis_1e-16_ohm_m2": 19.2}, "structure": {"cell": {"a": 7.251, "b": 2.866, "c": 9.039, "beta": 105.68}, "sites": [["Ag", "2m", 0.3315, 0, 0.5976], ["Au", "2n", 0.2287, 0.5, 0.8685], ["Au", "2n", 0.2994, 0.5, 0.3101], ["Zn", "1a", 0, 0, 0], ["Zn", "2m", 0.0127, 0, 0.3545], ["Zn", "2m", 0.4306, 0, 0.1163]], "relaxed_in": "r²SCAN", "starting_structure": "a calculated one from the Alexandria database"}, "ground_state": {"method": "r²SCAN", "program": "dft", "energy_above_hull_meV_per_atom": 56, "magnetic_order": "none"}, "notes_on_the_results": {"notes": ["The plasma frequency is 6.61 eV at 4° from [10−1], 6.50 along b and 5.29 at 9° from [101], with a root mean square of 6.16. On their own k-mesh, these sums have 0.24 states per eV and atom at the Fermi level.", "The resistivity times λ is 11.5 × 10⁻¹⁶ Ω m² along b, 13.3 at 2° from [10−1] and 19.2 at 11° from [101], with a harmonic mean of 14.0."]}, "run_times": {"this_property": ["r²SCAN single point with band energies, 9 runs (11 atoms, 240 k-points): from 13 s (bands at 113 k-points) to 30 s (bands at 819 k-points) on 16 vCPUs, summing to 3.4 min.", "BoltzTraP2, band interpolation and Boltzmann transport, 4 runs (11 atoms, 7 bands): from 13 s (113 irreducible k-points) to 40 s (2,263 irreducible k-points) on 4 vCPUs (AMD EPYC), summing to 87 s.", "Together these used 60 vCPU-minutes."]}}